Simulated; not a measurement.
{"formula": "La4B4Cl5", "space_group": "C2/m", "property": "plasma frequency and Fermi velocity", "method": {"name": "r²SCAN", "program": "The DFT code and BoltzTraP2 26.3.1", "known_error": "In our tests on 28 metals, its plasma frequencies missed the measured ones by 13% in the median and were mostly too high, most of all in the magnets Fe and FeSn, at 1.7 and 2.6 times the measured."}, "notes": ["BoltzTraP2 interpolated the bands from 574 irreducible k-points. The sums over the Fermi surface are at 300 K, without spin–orbit coupling. The plasma frequency is Drude's, unscreened. All electrons are taken to have one mean free path λ, which isn't calculated. Correlations that make electrons heavier are left out."], "caution": "Some of these results are doubtful; see the notes after them.", "values": {"plasma_frequency_eV": 1.89, "rms_fermi_velocity_1e5_m_per_s": 6.76, "resistivity_times_mean_free_path_1e-16_ohm_m2": 98.0, "lowest_plasma_frequency_eV": 0.37, "highest_plasma_frequency_eV": 3.22, "resistivity_times_mean_free_path_along_best_axis_1e-16_ohm_m2": 34.8, "resistivity_times_mean_free_path_along_worst_axis_1e-16_ohm_m2": null}, "structure": {"cell": {"a": 16.796, "b": 4.27, "c": 9.365, "beta": 120.67}, "sites": [["La", "4i", 0.1604, 0, 0.2368], ["La", "4i", 0.4397, 0, 0.2036], ["B", "4g", 0, 0.3149, 0], ["B", "4i", 0.0239, 0, 0.9225], ["Cl", "2c", 0, 0, 0.5], ["Cl", "4i", 0.248, 0, 0.8498], ["Cl", "4i", 0.3503, 0, 0.5548]], "relaxed_in": "r²SCAN", "starting_structure": "a calculated one from the Materials Project"}, "ground_state": {"method": "r²SCAN", "program": "dft", "energy_above_hull_meV_per_atom": 0, "magnetic_order": "none"}, "notes_on_the_results": {"notes": ["The plasma frequency is 3.22 eV along b, 0.52 at 15° from c and 0.37 at 15° from the normal to the bc plane, with a root mean square of 1.89. On their own k-mesh, these sums have 0.067 states per eV and atom at the Fermi level.", "The resistivity times λ is 34.8 × 10⁻¹⁶ Ω m² along b, 824 at 15° from a and 1400 at 15° from the normal to the ab plane, with a harmonic mean of 98.0. A product of over 999 isn't given as a value, since it is only rough, and the k-mesh's noise can make it far too low.", "Its free electrons move almost only along one direction. Such a metal often opens a gap by a Peierls distortion, which needs a larger cell or less symmetry than the relaxation allows."]}, "run_times": {"this_property": ["r²SCAN single point with band energies, 5 runs (13 atoms, 144 k-points): from 17 s (bands at 205 k-points) to 33 s (bands at 85 k-points) on 16 vCPUs, summing to 2.2 min.", "BoltzTraP2, band interpolation and Boltzmann transport, 3 runs (13 atoms, 2 bands): from 3 s (85 irreducible k-points) to 3 s (574 irreducible k-points) on 4 vCPUs, summing to 9 s.", "Together these used 36 vCPU-minutes."]}}